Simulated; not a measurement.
{"material": "amorphous Co₇₁Ta₂₀Hf₉", "nominal_atomic_percent": {"Co": 71.0, "Hf": 9.0, "Ta": 20.0}, "how_its_cells_were_made": "The learned potential PET-OMat-S 1.0 cooled 4 melts of about 100 atoms (starting temperature 2000 to 2200 K) at 17 to 47 K/ps, with its pressure corrected to DFT's, to 45% of their starting temperature, and then to 300 K in a few ps. VASP, in r²SCAN at one k-point, with collinear spin from a ferromagnetic start, then relaxed each glass's atoms and volume at 0 K. So fast a quench leaves more disorder than a real glass has, and the composition may really crystallise or unmix.", "cell": "Number 3 of 4. One cell's values scatter about the glass's.", "atoms_in_the_cell": {"Co": 70, "Hf": 9, "Ta": 20}, "structure": {"method": "A learned potential's quench, relaxed in r²SCAN by VASP.", "cubic_cell_side_angstrom": 10.908, "positions_angstrom": {"Co": [[4.8, 7.35, 3.99], [2.95, 8.92, 10.72], [6.93, 0.28, 6.59], [9.41, 10.56, 8.38], [0.41, 0.5, 6.81], [6.37, 0.54, 8.99], [4.36, 1.0, 6.96], [10.76, 7.26, 3.31], [8.12, 3.57, 0.01], [9.6, 4.43, 6.17], [8.38, 4.43, 8.21], [6.83, 8.75, 5.8], [0.23, 3.1, 7.34], [6.93, 7.89, 3.38], [3.76, 10.68, 8.99], [7.58, 10.13, 3.8], [5.66, 4.23, 0.83], [0.52, 8.85, 5.02], [10.74, 6.6, 5.73], [3.5, 6.1, 7.62], [9.03, 8.25, 4.9], [2.09, 6.78, 1.25], [10.65, 7.56, 0.81], [6.26, 1.92, 0.45], [1.86, 5.02, 6.3], [6.19, 2.57, 7.13], [2.97, 9.31, 4.16], [1.74, 7.48, 6.88], [10.55, 8.67, 7.21], [3.87, 3.54, 7.34], [3.1, 4.53, 0.16], [0.7, 5.15, 10.87], [2.29, 1.54, 8.31], [0.37, 0.62, 1.61], [6.27, 9.67, 1.74], [10.33, 2.2, 5.28], [7.94, 9.92, 10.32], [9.66, 1.09, 3.42], [1.59, 4.47, 2.01], [4.7, 0.26, 0.45], [10.79, 5.61, 8.05], [4.87, 2.43, 5.22], [9.12, 3.46, 3.72], [3.47, 8.4, 8.4], [1.57, 2.72, 10.86], [8.53, 1.41, 10.0], [1.15, 9.95, 8.81], [6.44, 6.51, 5.6], [9.88, 9.57, 2.95], [5.35, 3.27, 3.17], [7.45, 3.13, 2.22], [7.5, 9.27, 8.03], [1.23, 2.3, 3.08], [7.22, 4.27, 5.69], [5.63, 0.94, 2.66], [3.34, 1.11, 4.14], [6.32, 5.38, 3.26], [6.83, 2.93, 9.25], [7.26, 7.45, 9.75], [9.55, 8.23, 9.3], [6.76, 5.31, 10.1], [5.2, 9.75, 7.39], [10.25, 5.5, 1.98], [2.94, 3.82, 3.97], [8.0, 5.45, 1.5], [10.18, 3.65, 9.58], [5.72, 7.52, 7.84], [6.04, 6.89, 1.31], [4.15, 7.93, 6.09], [3.16, 10.79, 2.19]], "Hf": [[1.23, 7.39, 9.55], [2.2, 6.89, 4.25], [8.16, 0.5, 1.53], [8.44, 6.86, 7.24], [10.24, 3.03, 1.28], [7.34, 1.79, 4.58], [4.34, 2.48, 9.64], [8.66, 5.94, 4.12], [4.31, 6.45, 10.22]], "Ta": [[9.27, 10.52, 5.71], [0.45, 4.4, 4.25], [3.99, 5.46, 2.29], [3.44, 2.49, 1.75], [1.93, 4.18, 8.81], [4.48, 5.03, 5.3], [1.32, 9.06, 2.13], [4.12, 8.43, 1.89], [5.55, 9.17, 10.12], [10.44, 9.92, 10.87], [5.85, 5.02, 7.84], [5.13, 10.28, 4.68], [2.22, 0.37, 10.85], [2.55, 10.05, 6.56], [8.31, 8.21, 1.2], [2.14, 2.36, 5.92], [0.98, 0.18, 4.21], [9.33, 5.9, 10.24], [8.76, 2.02, 7.42], [0.05, 1.42, 9.3]]}}, "density": {"method": "The volume that VASP's r²SCAN gave after the learned potential's quench.", "known_error": "Against 31 measured amorphous metals it was 3% high on average, and its root-mean-square error in a change was 9%.", "g_per_cm3": 12.0}}